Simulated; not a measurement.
{"formula": "Ni2CoTe3", "space_group": "P2_1/m", "property": "magnetic ground state among collinear orders", "method": {"name": "r²SCAN+rVV10", "program": "dft", "known_error": "On metals of V to Ni other than oxides and halides in our tests, it told rightly whether a magnet has a net moment or is an antiferromagnet in 82 of 96, made strong magnets' net moments 14% too large on average, and gave moments to 13 of 22 that have no magnetic order. Its competing phases and elements may have used any of our builds. Put on one zero, their energies agreed within 0.13 meV per atom in nine of ten, but about one magnetic run in fifty ended in another state."}, "notes": ["The moments are spins alone, and a site's is that within a sphere whose radius is about 0.4 of its atom's shortest bond.", "A label such as Ni1 counts that element's sites, in the structure's order.", "The values with spin–orbit coupling rest on a further run, with no atom moved and the spins started along c. All the others leave it out.", "The polarisation is averaged over about 0.1 eV.", "Moments that are too large can reverse the polarisation's sign, as they do in iron.", "In our tests, without rVV10, r²SCAN made most magnetic metals' net moments too large, a few by over half. A weak moment can be several times too large, and even a large one may not be real."], "caution": "Some of these results are doubtful; see the notes after them.", "structure": {"cell": {"a": 7.295, "b": 3.675, "c": 9.727, "beta": 106.89}, "sites": [["Ni", "2e", 0.0458, 0.25, 0.43], ["Ni", "2e", 0.5952, 0.25, 0.089], ["Co", "2e", 0.2125, 0.25, 0.7081], ["Te", "2e", 0.5746, 0.25, 0.8269], ["Te", "2e", 0.722, 0.25, 0.4854], ["Te", "2e", 0.9491, 0.25, 0.1686]], "relaxed_in": "r²SCAN+rVV10", "starting_structure": "a calculated one from the Alexandria database"}, "values": {"magnetic_order": "ferromagnetic", "kind_of_order_is_decided_in_this_method": true, "net_moment_μB_per_formula_unit": 1.64, "magnetisation_T": 0.15, "site_moments_μB": {"Ni1": -0.22, "Ni2": 0.34, "Co": 1.65, "Te2": -0.06}, "spin_polarisation_at_fermi_level_percent": 33, "with_spin_orbit": {"sizes_of_spin_moments_μB": {"Ni": {"from": 0.21, "to": 0.35}, "Co": 1.66}, "net_spin_moment_μB_per_formula_unit": 1.67}, "without_it_on_the_same_k_points": {"sizes_of_spin_moments_μB": {"Ni": {"from": 0.21, "to": 0.34}, "Co": 1.65}, "net_spin_moment_μB_per_formula_unit": 1.66}, "list_of_orders": [{"order": "parallel spins", "energy_meV_per_magnetic_atom": 0}, {"order": "spins opposed in none of the Co–Co pairs at 3.68 Å, none at 4.70 Å, none at 6.28 Å and all at 6.87 Å", "energy_meV_per_magnetic_atom": 14.9}, {"order": "spins opposed in none of the Co–Co pairs at 3.68 Å, all at 4.70 Å, none at 6.28 Å and none at 6.87 Å", "energy_meV_per_magnetic_atom": 24}, {"order": "spins opposed in none of the Co–Co pairs at 3.68 Å, all at 4.70 Å, none at 6.28 Å and all at 6.87 Å", "energy_meV_per_magnetic_atom": 31}, {"order": "spins opposed in all of the Co–Co pairs at 3.68 Å, half at 4.70 Å, half at 6.28 Å and half at 6.87 Å", "energy_meV_per_magnetic_atom": 54}]}, "ground_state": {"method": "r²SCAN+rVV10", "program": "dft", "energy_above_hull_meV_per_atom": 88}, "notes_on_the_results": {"notes": ["By their coarse meshes of k-points, the list's energies can be several meV off.", "This is the lowest state found from 50 collinear starts. The list's distances and energies, per Co, are from rougher runs with fewer k-points, on the structure relaxed from parallel spins. With the two compared states relaxed and with the full k-points, the best other state lies 11.5 meV per Co higher. The list leaves out further states, from +60 up."]}}